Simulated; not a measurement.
{"formula": "Sr8Fe2Ru2O13", "space_group": "C2/m", "property": "magnetic ordering temperature, exchange couplings and magnons", "method": {"name": "r²SCAN linear response, with a classical Monte Carlo", "program": "The DFT code and UppASD 6.0.2"}, "notes": ["The spins are turned slightly, with all the electrons free to relax, and the energy is mapped on E = −Σ J e·e over pairs of unit vectors, so a positive J favours parallel spins.", "The response leaves out the U with which the crystal was relaxed.", "The Curie–Weiss temperature is much rougher than an ordering temperature, and can have the wrong sign where couplings compete.", "A coupling's neighbours are the number of such pairs that an atom of its first site has, on average.", "An element's sites are numbered as they come in the structure.", "The remaining notes are on the crystal's structure and ground state.", "r²SCAN+U can choose the wrong magnetic order, or give one to a crystal that really has none."], "caution": "Some of these results are doubtful; see the notes after them.", "structure": {"cell": {"a": 11.691, "b": 12.908, "c": 5.385, "beta": 114.85}, "sites": [["Sr", "8j", 0.1229, 0.347, 0.8687], ["Sr", "8j", 0.1262, 0.1456, 0.3725], ["Fe", "4i", 0.1243, 0, 0.8734], ["Ru", "4i", 0.3766, 0, 0.6308], ["O", "2a", 0, 0, 0], ["O", "2b", 0, 0.5, 0], ["O", "2c", 0, 0, 0.5], ["O", "4i", 0.2669, 0, 0.2491], ["O", "8j", 0.1235, 0.337, 0.3702], ["O", "8j", 0.1369, 0.1556, 0.8636]], "relaxed_in": "r²SCAN+U (U = 2.5 eV on Fe)", "starting_structure": "a calculated one from the Alexandria database"}, "values": {"neel_temperature_K": 120, "mean_field_temperature_K": 752, "curie_weiss_temperature_K": -684, "model_keeps_the_order": true, "magnon_bandwidth_meV": 133, "fastest_magnon_speed_km_per_s": 49, "mean_spins_with_what_they_induce_μB": {"Fe": 4.64, "Ru": 1.45}, "chief_couplings": [{"pair": "Fe–Fe", "distance_Å": 3.69, "neighbours": 1, "spins": "opposed", "J_meV": -114.2}, {"pair": "Fe–Fe", "distance_Å": 3.85, "neighbours": 1, "spins": "opposed", "J_meV": -68.6}, {"pair": "Fe–Ru", "distance_Å": 3.69, "neighbours": 1, "spins": "opposed", "J_meV": 19.0}, {"pair": "Fe–Ru", "distance_Å": 3.9, "neighbours": 1, "spins": "opposed", "J_meV": -23.4}, {"pair": "Fe–Ru", "distance_Å": 5.3, "neighbours": 1, "spins": "parallel", "J_meV": 5.5}, {"pair": "Fe–Ru", "distance_Å": 6.99, "neighbours": 2, "spins": "parallel", "J_meV": 0.16}, {"pair": "Fe–Ru", "distance_Å": 6.99, "neighbours": 2, "spins": "parallel", "J_meV": -0.04}, {"pair": "Ru–Ru", "distance_Å": 3.71, "neighbours": 1, "spins": "opposed", "J_meV": 1.2}, {"pair": "Ru–Ru", "distance_Å": 3.81, "neighbours": 1, "spins": "opposed", "J_meV": -151.8}]}, "ground_state": {"method": "r²SCAN+U", "program": "dft", "energy_above_hull_meV_per_atom": 73, "magnetic_order": "antiferromagnetic"}, "notes_on_the_results": {"notes": ["In this calculation it is an insulator. The moment on O6 (0.14 μB) counts as induced, and not as a spin. Induced moments are by Hirshfeld's partitioning.", "All of one atom's couplings add up to: Fe +204, Ru +172 meV. In such a sum each counts as positive where it favours this order. The model fades them out between 7 and 14 Å, and each sum is of the faded ones, though the chief couplings are given whole. In the model, parallel spins lie 174 meV per spin above this order, with the structure held.", "This order isn't quite stable in the model, but cooling it in UppASD finds nothing that is lower by a thousandth of its energy.", "In one direction its order has next to no stiffness, since its layers or chains are hardly coupled or since couplings cancel, and a lone layer or chain of such spins never quite orders. So the Monte Carlo's figure is only an estimate: the temperature at which the order spreads across the finite sample that was simulated, or across one of its layers. Whether and where the real crystal orders would depend on its anisotropy and on quantum fluctuations, which are left out.", "The magnons are from linear spin-wave theory without anisotropy. The long waves' speed in the slowest direction couldn't be settled.", "The response is on a k-mesh of 90 points, with a smearing of 0.05 eV.", "Moments on 4d and 5d elements, here Ru, often shrink when they're turned far, which this model leaves out.", "With the same couplings, quantum spins that all had one S would have mean-field and Curie–Weiss temperatures (S + 1)/S times as large as these classical ones. But the model's moments differ in size, and if the real spins do too, no such factor holds.", "For Cr, Mn, Fe and Ni, r²SCAN's couplings are usually too strong (judging by Alaei et al., arXiv:2504.15764). Classical spins order too low, which partly hides that in the temperature.", "The remaining notes are on the crystal's structure and ground state.", "Against the structure on which the magnetic orders were first compared, the lowest one's relaxation strains the crystal by up to 2.1% and shifts atoms by up to 0.06 Å.", "The crystal has moments on Ru, which has no U, and in our tests on such compounds the gap in r²SCAN+U was typically a third of HSE06's.", "The ground state leaves out spin–orbit coupling, which is strong on Ru, and can change or remove the moments, and with them the order and any gap."]}, "run_times": {"this_property": ["r²SCAN single point (25 atoms, 45 k-points, spin-polarised, light settings): 16 s on 16 vCPUs (AMD EPYC).", "r²SCAN single point with exchange couplings (25 atoms, 90 k-points, spin-polarised): 8.6 min on 16 vCPUs (Intel Xeon).", "UppASD, classical Heisenberg Monte Carlo temperature scan with the model's ground state and spin waves (4 spins and 252 couplings per cell, supercells of some thousands of spins): 3.2 min on 2 vCPUs (AMD EPYC).", "UppASD, classical Heisenberg Monte Carlo temperature scan with the model's ground state and spin waves, repeated with runs 16 times as long (4 spins and 252 couplings per cell, supercells of some thousands of spins): 14 min on 4 vCPUs (AMD EPYC).", "Together these used 3.4 vCPU-hours."]}}